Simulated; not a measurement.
{"formula": "Ba(BF4)2", "space_group": "C2/m", "property": "Seebeck coefficient against doping and temperature", "of": {"carriers": "electrons"}, "method": {"name": "Boltzmann equation at a constant relaxation time, on r²SCAN's bands with spin–orbit coupling", "program": "The DFT code and BoltzTraP2 26.3.1"}, "notes": ["BoltzTraP2 interpolated the bands from 149 k-points that symmetry leaves distinct, and misses further points near the edges by about 1 meV.", "Each mass is that of one parabolic band with as many electrons and the same conductivity or Seebeck coefficient.", "The values without an axis are for grains of all orientations side by side. In so low a symmetry the axes are the conductivity's principal ones, which are found anew at each doping and temperature.", "While one sign of carrier conducts, the coefficient depends on how the relaxation time changes with energy, and not on its length. The second set of values has scattering in proportion to the density of states, which in doped crystals missed measurements by more, nearly always falling short, and sometimes had the wrong sign.", "The highest power factor is sought among the dopings of 10¹⁷ to 10²¹ per cm³ that give the coefficient the carriers' own sign, and leave the Fermi level within 0.5 eV of the gap.", "Doping only moves the Fermi level in the static crystal's bands, which is crude at 10²¹ per cm³. Phonon drag and polarons are left out, and whether the crystal can be so doped or so heated isn't calculated.", "The remaining notes are on the crystal's structure and ground state.", "The gap of a halide in r²SCAN is typically 25 to 35% too narrow, by our tests."], "caution": "Some of these results are doubtful; see the notes after them.", "values": {"net_doping_per_cm3": [1e+18, 1e+19, 1e+20, 1e+21], "seebeck_coefficient_microvolt_per_K": {"300 K": [-498, -303, -130, -45], "600 K": [-600, -403, -216, -87], "900 K": [-666, -469, -277, -120]}, "seebeck_coefficient_with_scattering_by_density_of_states_microvolt_per_K": {"300 K": [-439, -246, -82, 3], "600 K": [-530, -333, -147, -19], "900 K": [-588, -390, -198, -51]}, "seebeck_coefficient_by_axis_microvolt_per_K": {"best conducting": {"300 K": [-504, -308, -137, -56], "600 K": [-614, -417, -231, -105], "900 K": [-687, -490, -298, -140]}, "second": {"300 K": [-493, -297, -124, -31], "600 K": [-586, -388, -200, -54], "900 K": [-638, -440, -246, -73]}, "third": {"300 K": [-490, -295, -120, -8], "600 K": [-575, -378, -187, -25], "900 K": [-621, -423, -228, -47]}}, "conductivity_over_relaxation_time_1e18_per_ohm_m_s": {"300 K": [0.028, 0.28, 2.6, 18], "600 K": [0.024, 0.24, 2.3, 17], "900 K": [0.021, 0.21, 2.0, 16]}, "conductivity_over_relaxation_time_by_axis_1e18_per_ohm_m_s": {"best conducting": {"300 K": [0.045, 0.45, 4.4, 38], "600 K": [0.042, 0.42, 4.1, 37], "900 K": [0.039, 0.39, 3.9, 35]}, "second": {"300 K": [0.02, 0.19, 1.8, 10], "600 K": [0.016, 0.16, 1.5, 8.8], "900 K": [0.012, 0.12, 1.2, 7.3]}, "third": {"300 K": [0.019, 0.18, 1.6, 7.1], "600 K": [0.014, 0.14, 1.3, 6.1], "900 K": [0.011, 0.1, 0.97, 5.0]}}, "fermi_level_above_the_conduction_band_bottom_eV": {"300 K": [-0.08, -0.02, 0.06, 0.26], "600 K": [-0.23, -0.11, 0.02, 0.24], "900 K": [-0.4, -0.23, -0.04, 0.21]}, "conductivity_mass_in_electron_masses": {"300 K": [1.0, 1.0, 1.1, 1.5], "600 K": [1.2, 1.2, 1.2, 1.6], "900 K": [1.4, 1.4, 1.4, 1.8]}, "seebeck_mass_in_electron_masses": {"300 K": [1.0, 1.0, 1.1, 1.5], "600 K": [1.1, 1.1, 1.2, 1.5], "900 K": [1.3, 1.3, 1.3, 1.5]}, "highest_power_factor_over_relaxation_time_1e10_W_per_m_K2_s": {"300 K": 4.4, "600 K": 13, "900 K": 23}, "doping_at_that_power_factor_per_cm3": {"300 K": 1e+20, "600 K": 5e+20, "900 K": 7e+20}, "seebeck_coefficient_at_that_power_factor_microvolt_per_K": {"300 K": -130, "600 K": -114, "900 K": -142}, "gap_of_these_bands_eV": 9.17}, "structure": {"cell": {"a": 12.531, "b": 5.024, "c": 4.746, "beta": 111.95}, "sites": [["Ba", "2a", 0, 0, 0], ["B", "4i", 0.3481, 0, 0.2873], ["F", "4i", 0.2293, 0, 0.1421], ["F", "4i", 0.4004, 0, 0.0686], ["F", "8j", 0.1153, 0.2711, 0.5345]], "relaxed_in": "r²SCAN", "starting_structure": "a measured one from the Crystallography Open Database"}, "ground_state": {"method": "r²SCAN", "program": "dft", "energy_above_hull_meV_per_atom": 0, "magnetic_order": "none"}, "notes_on_the_results": {"notes": ["The bands have a gap of 9.17 eV, against a gap of 9.16 eV without spin–orbit coupling.", "Within 0.3 eV of their bottom, the conduction bands have minima at Γ (one valley)."], "on_the_method": {"known_error": "In our only tests with gaps over 1 eV in r²SCAN, on three oxides and TiCoSb, whose gaps reach 2.2 eV, it fell short of all 14 measured coefficients, typically by a third."}}, "run_times": {"this_property": ["r²SCAN+SOC single point with band energies, 3 runs (11 atoms, 64 k-points): from 10 s (bands at 78 k-points) to 15 s (bands at 93 k-points) on 16 vCPUs (AMD EPYC), summing to 35 s.", "BoltzTraP2, band interpolation and Boltzmann transport (11 atoms, 12 bands, 149 irreducible k-points): 8 s on 4 vCPUs (Intel Xeon).", "BoltzTraP2, band interpolation and search for valleys (11 atoms, 12 bands, 149 irreducible k-points): 3 s on 4 vCPUs (Intel Xeon).", "Together these used 10 vCPU-minutes."]}}